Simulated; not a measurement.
{"formula": "Tl2PbCeI8", "space_group": "P2/m", "property": "relaxed structure and formation energy", "method": {"name": "r²SCAN+rVV10", "program": "dft", "known_error": "On compounds with a large volume per atom in our tests, it missed measured formation enthalpies by 0.06 eV per atom and volumes by 1.7% on average. Its competing phases and elements may have used any of our builds. Put on one zero, their energies agreed within 0.13 meV per atom in nine of ten, but about one magnetic run in fifty ended in another state."}, "notes": ["The values with spin–orbit coupling rest on a further run, with no atom moved. All the others leave it out. In our tests on four compounds of Pb, formation energies lay 0.12 eV per atom below measured enthalpies on average without the coupling, and 0.03 below with it.", "The hull is built from a list of measured and predicted phases of these elements, in the same method. Most of those were relaxed by a learned potential and then loosely by DFT, which in a few left the potential's cell as it was.", "Without spin–orbit coupling, which lowers free atoms of Tl, Pb, Bi and Po, the cohesive energy is too high.", "A label such as I1 counts that element's sites, in the structure's order.", "The formation energy is relative to hcp Tl, fcc Pb, fcc Ce and solid I₂.", "Our list of phases has no other structure of this formula, so none was compared.", "r²SCAN leaves the 4f electron of trivalent Ce at the Fermi level, which can make an insulator a metal. A partly filled 4f shell has several states in r²SCAN, and a calculation can end in one that is up to 0.1 eV per atom above the lowest.", "Without spin–orbit coupling, the gap in r²SCAN+rVV10 of a compound of Pb, Bi or Po can be far wider than the real one, as it is in PbTe and Bi₂Te₃."], "caution": "Some of these results are doubtful; see the notes after them.", "values": {"formation_energy_eV_per_atom": -0.907, "energy_above_hull_meV_per_atom": 90, "cohesive_energy_eV_per_atom": 2.89, "band_gap_eV": 0.36, "gap_is_direct": true, "least_direct_gap_eV": 0.36, "density_g_per_cm3": 5.43, "volume_Å3_per_atom": 45.17, "magnetic_order": "none", "formation_energy_with_spin_orbit_eV_per_atom": -0.86, "band_gap_with_spin_orbit_eV": 0.29, "least_direct_gap_with_spin_orbit_eV": 0.32, "dimensions_of_bonding": 3, "is_polar": false, "nearest_neighbours_Å": {"Ce–I": 2.98, "Pb–I": 3.17, "Tl–I": 3.29}, "neighbours": {"Tl": "6 I (2 at 3.29, 2 at 3.47 and 2 at 3.48 Å) [TlI₆ octahedron, angles 86 to 96°]", "Pb": "6 I (2 at 3.17 and 4 at 3.24 Å) [PbI₆ octahedron, angles 83 to 97°]", "Ce": "6 I (2 at 2.98 and 4 at 3.06 Å) [CeI₆ octahedron]", "I1": "1 Pb at 3.17 Å and 2 Tl at 3.29 Å", "I2": "1 Ce at 2.98 Å and 2 Tl at 3.48 Å", "I3": "1 Ce at 3.06 Å, 1 Pb at 3.24 Å and 1 Tl at 3.47 Å"}, "lowest_mixture_of_other_formulas": [{"formula": "Tl2CeI5", "space_group": "Pnma", "share_of_atoms": 0.667, "formation_energy_eV_per_atom": -1.221, "structure_is_from": "Alexandria"}, {"formula": "PbI2", "space_group": "P6_3mc", "share_of_atoms": 0.25, "formation_energy_eV_per_atom": -0.732, "structure_is_from": "the Materials Project"}, {"formula": "I2", "share_of_atoms": 0.083}], "energy_above_that_mixture_meV_per_atom": 90}, "structure": {"cell": {"a": 7.244, "b": 9.237, "c": 8.1, "beta": 90.11}, "sites": [["Tl", "2i", 0, 0.248, 0], ["Pb", "1g", 0.5, 0, 0.5], ["Ce", "1h", 0.5, 0.5, 0.5], ["I", "2m", 0.2657, 0, 0.169], ["I", "2n", 0.2942, 0.5, 0.1814], ["I", "4o", 0.2459, 0.2636, 0.6338]], "relaxed_in": "r²SCAN+rVV10", "before_relaxation": {"source": "a calculated one from the Alexandria database", "space_group": "P2/m", "cell": {"a": 7.537, "b": 9.524, "c": 8.24, "beta": 91.38}, "sites": [["Tl", "2i", 0, 0.2445, 0], ["Pb", "1g", 0.5, 0, 0.5], ["Ce", "1h", 0.5, 0.5, 0.5], ["I", "2m", 0.2568, 0, 0.1757], ["I", "2n", 0.2891, 0.5, 0.1876], ["I", "4o", 0.2639, 0.2663, 0.6337]]}}, "notes_on_the_results": {"notes": ["DFT reaches this structure both by itself and after a learned potential has taken the relaxation's first steps. No distortion of lower symmetry was looked for, except any that an order of spins or orbitals brings, so the crystal may be unstable against one.", "With a gap as narrow as this crystal's, r²SCAN+rVV10 can put the wrong valley lowest, as it does in Ge.", "Through its 6 I, Tl shares edges with 2 Tl, and corners with 4 Pb and 4 Ce. Through its 6 I, Pb shares edges with 2 Ce, and corners with 8 Tl. Through its 6 I, Ce shares edges with 2 Pb, and corners with 8 Tl.", "No lower state came from starting with parallel or opposed spins.", "The band gap is direct, at the zone-boundary point k = (0, 0.5, 0). The conduction bands are as low at the zone-boundary point k = (0.5, 0.5, 0), to within 0.01 eV. Here k is in the reciprocal axes of the conventional cell.", "Spin–orbit coupling changes the gap by at most a third, and on average narrows the direct gaps by under a third of the least one, so the bands are taken not to be inverted by it.", "Its Ce comes out tetravalent, with no moment, which is doubtful in a compound without N, O, F or Cl: in our tests Ce was trivalent in all 30 such compounds that had a gap and a measured structure, though most of their formulas ask for that. So the real crystal, if it exists, may have moments on Ce, and then a narrower gap or none, whatever the method's usual error."]}, "run_times": {"relaxation_and_ground_state": ["The learned potential PET-MAD, first guess at the structure, which DFT may not use (12 atoms): 11 s on 4 vCPUs (Intel Xeon).", "r²SCAN+rVV10 single point, 8 runs (12 atoms): from 12 s (24 k-points, light settings) to 28 s (24 k-points, spin-polarised, light settings) on 4 vCPUs (Intel Xeon), summing to 2.6 min.", "r²SCAN+rVV10 single point, 9 runs: from 9 s (24 atoms, 12 k-points, spin-polarised, light settings) to 34 s (24 atoms, 18 k-points, spin-polarised, light settings) on 16 vCPUs (Intel Xeon), summing to 2.6 min.", "r²SCAN+rVV10 relaxation, 4 runs (12 atoms): from 6 s (36 k-points, 2 steps) to 26 s (72 k-points, 2 steps) on 16 vCPUs, summing to 71 s.", "r²SCAN+rVV10 single point (12 atoms, 24 k-points, spin-polarised, light settings): 3.8 min on 4 vCPUs (Intel Xeon).", "r²SCAN+rVV10 single point (12 atoms, 24 k-points, spin-polarised, light settings): 2.6 min on 16 vCPUs (Intel Xeon).", "r²SCAN+rVV10 single point with band energies, 2 runs (12 atoms, 54 k-points): 26 s (bands at 96 k-points) and 26 s (bands at 30 k-points) on 16 vCPUs (Intel Xeon).", "r²SCAN+rVV10+SOC single point with band energies, 2 runs (12 atoms, 24 k-points): 15 s (with a search for the band edges over many further k-points) and 26 s (bands at 11 k-points) on 16 vCPUs.", "Together these used 2.6 vCPU-hours."]}}